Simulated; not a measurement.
{"formula": "Mg3Ga4Al4", "space_group": "Immm", "property": "orbital make-up of the electronic states", "method": {"name": "r²SCAN, with Löwdin's projections of the states", "program": "our DFT code", "known_error": "In our tests on 61 crystals, our DFT code and VASP agreed within 0.05 eV on a centre and 1 point on a share nine times in ten, but another choice of orbitals often changes a share by 10 to 60% of itself, and typically moves a centre by 0.1 eV, or by 0.3 for an early metal's d and 0.7 for a metal's p."}, "notes": ["Our DFT code projects the states on free atoms' orbitals, made orthogonal by Löwdin's method, and our own script averages over energy, so counts and shares are approximate.", "A shell's centre is the mean energy of the middle 80% of its filled states, over all its element's atoms, and its marks are the means around their 10% and 90% points. Its count includes its share of the bonds, so a formally empty shell has one too.", "Energies are from the Fermi level, and states are counted down to −17 eV. A shell may have gaps between its marks, so its centre is a mean and needn't be a level. Weight in a distant band can pull a mark far out, and the centre too.", "Densities of states are of both spins, and are converged to about 5%, except beside narrow peaks and in dips. Those at the Fermi level are averaged over about 0.1 eV, so beside a steep edge they take in its tail.", "The rest of the states lies in shells that aren't named, such as most elements' outer s, or in no orbital, as between the atoms. Most metals' empty p shells aren't projected on, so their neighbours' counts and shares take in part of that weight."], "structure": {"cell": {"a": 4.014, "b": 7.471, "c": 13.614}, "sites": [["Mg", "2a", 0, 0, 0], ["Mg", "4j", 0.5, 0, 0.3842], ["Ga", "4h", 0, 0.1817, 0.5], ["Ga", "4i", 0, 0, 0.2224], ["Al", "8l", 0, 0.3006, 0.3263]], "relaxed_in": "r²SCAN", "starting_structure": "a calculated one from the Alexandria database"}, "values": {"filled_shells": {"Ga 4s": {"electrons_per_atom": 1.2, "centre_eV": -6.73, "lower_mark_eV": -9.9, "upper_mark_eV": -1.7}, "Ga 4p": {"electrons_per_atom": 2.8, "centre_eV": -3.36, "lower_mark_eV": -7.5, "upper_mark_eV": -0.7}, "Al 3p": {"electrons_per_atom": 2.2, "centre_eV": -4.37, "lower_mark_eV": -9.0, "upper_mark_eV": -1.0}}, "states_at_the_fermi_level_per_eV_per_atom": 0.31, "mean_states_per_eV_per_atom_in_ranges_from_the_fermi_level": {"−1.5 to 0 eV": 0.32, "−0.3 to 0 eV": 0.31, "0 to 0.3 eV": 0.36, "0 to 1.5 eV": 0.35}, "shares_at_the_fermi_level_percent": {"Ga 4p": 41, "Al 3p": 24, "Ga 4s": 8, "the rest": 27}, "states_at_the_fermi_level_per_eV_per_atom_of_its_element": {"Ga 4s": 0.07, "Ga 4p": 0.35, "Al 3p": 0.2}}, "ground_state": {"method": "r²SCAN", "program": "our DFT code", "energy_above_hull_meV_per_atom": 74, "magnetic_order": "none"}, "notes_on_the_results": {"notes": ["Within 1.5 eV of the Fermi level the density of states, per eV and atom and averaged over about 0.1 eV, is highest (0.41) at the upper end of that range. Within 1.5 eV of the Fermi level it is lowest (0.29) at −1.20 eV."]}, "run_times": {"this_property": ["Our DFT code, r²SCAN single point with density of states (11 atoms, 9×9×9 k-mesh, 17×17×17 k-mesh for the density of states): 50 s on 16 vCPUs (AMD EPYC)."]}}